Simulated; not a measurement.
{"material": "amorphous Hf₈₀Y₁₁Lu₉ oxide", "family": "amorphous high-κ oxides", "design": {"base": "Hf", "second": "Lu", "second_percent": 9, "third": "Y", "third_percent": 11, "fourth": null, "fourth_percent": 0, "nitrogen": 0}, "nominal_atomic_percent": {"Hf": 27.59, "Lu": 3.1, "O": 65.52, "Y": 3.79}, "method": "One cell of this glass, which learned potentials quenched from the melt and DFT then relaxed. One cell's values scatter about the glass's. Springs kept the hot anions from pairing. So fast a quench leaves more disorder than a real glass has, and the composition may really crystallise or unmix. VASP then calculated the cells in r²SCAN+rVV10 at one k-point, without spin. A cell counts as relaxed if no force is over 0.15 eV/Å. A learned potential proposes how the ions follow a strain or a field, and directions in which it slides are pinned. That can leave one cell's modulus a fifth too high. The moduli are Voigt's averages, an upper bound. Neighbours are counted within 1.32 times the cation's usual distance to its three nearest anions, and their means are over the cations. The mean bond length averages each kind of bond's median. The formation energy is from the elements' crystals and molecules, whose runs had their own cutoff and k-meshes, with no correction. The electrons' responses are plain r²SCAN's. The spectrum is of independent electrons on a finer mesh, with the empty bands raised by HSE06's shift. Tauc's line is fitted where α is 30,000 to 200,000 per cm, and no gap is given where it ends well below the cells' lowest transitions. The index is at 633 nm, from ε∞ in a finite field, with that spectrum's dispersion.", "check_against_measurements": {"summary": "Against measurements on dense films and bulk glasses of oxides and oxynitrides, this method's mean error, and its root-mean-square error in a change, were: density 1% low and 5% (45 cases); Young's modulus 18% low and 21% (29 cases); index 1% high and 3% (34 cases); dielectric constant κ 3% low and 37% (76 cases); Tauc gap 13% low and 23% (31 cases, and 1 with no value). Over amorphous materials of all sorts, they were 1% high and 2% for 50 bond lengths, and 1% high and 13% for 53 coordination numbers. No formation energy or thermal conductivity was compared.", "properties": {"density": {"bar": "met", "least_change_taken_as_resolved": "12%"}, "Young's modulus": {"bar": "missed, with an error in a change of 21% (23% among films), against a bar of 11% and 64% for predicting no change", "least_change_taken_as_resolved": "26%"}, "refractive index": {"bar": "missed, with an error in a change of 4.1% among films, against a bar of 3.5% and 19% for predicting no change", "least_change_taken_as_resolved": "7%"}, "dielectric constant κ": {"bar": "missed, with an error in a change of 37% (45% among films), against a bar of 15% and 90% for predicting no change", "least_change_taken_as_resolved": "57%"}, "Tauc gap": {"bar": "missed, with an error in a change of 23%, against a bar of 9% and 39% for predicting no change", "least_change_taken_as_resolved": "26%"}, "mean bond length": {"bar": "missed, with an error in a change of 2.7% among films, against a bar of 2% and 22% for predicting no change", "least_change_taken_as_resolved": "4%"}, "mean coordination number": {"bar": "missed, with an error in a change of 13% (15% among films), against a bar of 10% and 69% for predicting no change", "least_change_taken_as_resolved": "17%"}}}, "atoms_in_the_cell": {"Hf": 27, "Lu": 4, "O": 66, "Y": 4}, "density_g_per_cm3": 8.772, "youngs_modulus_gpa": 119.066, "mean_coordination": 6.4, "mean_bond_length_angstrom": 2.14, "formation_energy_ev_per_atom": -3.741, "static_dielectric_constant": 18.513, "refractive_index": 2.042, "tauc_gap_ev": 5.583, "bulk_modulus_gpa": 121.237, "shear_modulus_gpa": 44.55, "electronic_dielectric_constant": 4.053, "hse06_gap_between_levels_at_gamma_ev": 5.492, "failures": [], "structure_from_the_learned_potential": {"cubic_cell_side_angstrom": 11.011, "positions_angstrom": {"Hf": [[6.446, 8.646, 6.503], [5.17, 2.287, 5.796], [3.399, 10.527, 1.082], [2.118, 3.428, 1.231], [2.135, 7.032, 4.561], [10.933, 10.201, 5.0], [1.702, 1.559, 6.864], [5.025, 10.787, 8.479], [4.367, 4.657, 9.807], [7.424, 8.209, 3.189], [1.928, 7.026, 0.409], [8.934, 6.334, 5.189], [9.248, 6.013, 8.502], [9.98, 2.894, 1.277], [7.614, 3.549, 3.563], [2.349, 1.374, 9.753], [0.59, 8.019, 7.764], [0.257, 0.012, 1.702], [9.333, 8.185, 10.927], [5.498, 5.775, 3.725], [7.997, 0.318, 3.983], [5.365, 8.268, 0.291], [2.788, 1.437, 3.681], [10.635, 2.816, 9.1], [10.64, 7.434, 2.633], [7.77, 10.834, 0.564], [3.747, 7.702, 8.112]], "Lu": [[9.161, 2.498, 6.069], [7.124, 2.771, 9.117], [1.561, 4.828, 7.317], [6.492, 5.254, 6.923]], "O": [[1.605, 10.994, 0.097], [5.602, 4.255, 5.17], [10.669, 6.504, 6.8], [10.016, 10.931, 3.438], [5.935, 7.182, 2.11], [10.883, 4.784, 8.711], [6.979, 9.741, 4.802], [1.638, 6.912, 2.501], [0.783, 2.547, 10.809], [8.05, 4.473, 8.169], [8.437, 6.396, 10.265], [2.298, 7.714, 6.616], [7.302, 8.797, 0.085], [5.771, 1.41, 7.522], [4.713, 8.914, 9.474], [6.126, 3.85, 10.723], [5.439, 7.014, 7.36], [5.384, 3.948, 8.172], [8.323, 4.439, 5.552], [1.379, 0.547, 5.117], [0.783, 1.901, 2.397], [3.083, 0.51, 7.959], [2.73, 5.227, 0.323], [8.979, 1.871, 8.12], [4.644, 1.117, 4.299], [7.172, 1.562, 2.5], [7.805, 9.996, 2.423], [1.818, 5.246, 5.254], [8.091, 6.978, 7.018], [3.311, 8.471, 0.821], [1.908, 7.82, 9.339], [0.69, 8.505, 4.28], [7.191, 2.005, 5.064], [6.719, 1.086, 10.467], [7.094, 9.936, 7.891], [7.632, 5.644, 3.468], [8.71, 7.299, 1.779], [3.527, 1.552, 1.739], [10.978, 6.947, 0.49], [9.159, 10.175, 10.244], [10.958, 9.693, 6.992], [2.149, 10.624, 2.715], [9.247, 0.29, 5.788], [3.112, 2.501, 5.786], [6.643, 7.167, 4.934], [8.35, 3.904, 1.701], [9.215, 3.13, 10.422], [2.615, 3.455, 3.201], [9.513, 2.791, 3.771], [9.186, 8.123, 4.201], [0.469, 0.981, 8.524], [0.24, 3.031, 6.299], [5.233, 6.361, 10.553], [4.005, 6.945, 4.186], [10.015, 7.981, 8.985], [10.557, 9.167, 1.46], [4.632, 9.422, 6.975], [3.248, 5.699, 8.41], [10.472, 5.853, 3.973], [0.362, 4.32, 1.757], [1.943, 3.003, 8.377], [9.54, 0.915, 1.062], [4.061, 0.383, 10.259], [5.744, 4.172, 2.451], [3.499, 2.949, 10.624], [5.377, 10.177, 1.204]], "Y": [[5.546, 2.24, 1.123], [9.226, 10.66, 8.11], [7.195, 5.539, 0.872], [0.528, 3.916, 3.999]]}}, "structure_relaxed_by_dft": {"cubic_cell_side_angstrom": 10.947, "positions_angstrom": {"Hf": [[6.419, 8.592, 6.493], [5.119, 2.281, 5.769], [3.371, 10.464, 1.108], [2.116, 3.423, 1.234], [2.148, 7.022, 4.525], [10.83, 10.116, 4.961], [1.687, 1.5, 6.846], [5.076, 10.753, 8.502], [4.345, 4.641, 9.739], [7.37, 8.12, 3.202], [1.925, 6.991, 0.397], [8.942, 6.319, 5.214], [9.207, 5.976, 8.48], [9.935, 2.9, 1.246], [7.541, 3.536, 3.515], [2.342, 1.354, 9.717], [0.602, 7.969, 7.721], [0.235, 0.02, 1.681], [9.274, 8.153, 10.882], [5.432, 5.732, 3.675], [7.928, 0.293, 3.941], [5.338, 8.228, 0.313], [2.742, 1.431, 3.681], [10.599, 2.83, 9.02], [10.593, 7.351, 2.603], [7.682, 10.789, 0.596], [3.738, 7.704, 8.077]], "Lu": [[9.059, 2.478, 6.046], [7.094, 2.744, 9.024], [1.589, 4.786, 7.252], [6.469, 5.243, 6.826]], "O": [[1.591, 10.909, 0.1], [5.54, 4.216, 5.114], [10.596, 6.463, 6.728], [9.941, 10.876, 3.403], [5.864, 7.155, 2.098], [10.884, 4.822, 8.709], [6.915, 9.641, 4.765], [1.662, 6.865, 2.473], [0.782, 2.547, 10.751], [8.096, 4.395, 8.007], [8.364, 6.358, 10.204], [2.297, 7.691, 6.57], [7.257, 8.757, 0.084], [5.79, 1.417, 7.473], [4.684, 8.898, 9.452], [6.095, 3.82, 10.631], [5.428, 6.983, 7.374], [5.356, 3.935, 8.084], [8.252, 4.436, 5.445], [1.32, 0.556, 5.082], [0.765, 1.911, 2.388], [3.108, 0.521, 7.935], [2.741, 5.204, 0.317], [8.951, 1.818, 8.095], [4.604, 1.103, 4.27], [7.12, 1.48, 2.393], [7.794, 9.885, 2.412], [1.833, 5.227, 5.191], [8.06, 6.984, 7.022], [3.3, 8.43, 0.839], [1.914, 7.807, 9.295], [0.684, 8.446, 4.232], [7.106, 1.989, 4.996], [6.637, 0.996, 10.283], [7.073, 9.866, 7.891], [7.528, 5.625, 3.372], [8.656, 7.244, 1.772], [3.457, 1.557, 1.731], [10.915, 6.89, 0.472], [9.121, 10.128, 10.234], [10.947, 9.658, 6.96], [2.102, 10.557, 2.724], [9.15, 0.25, 5.752], [3.06, 2.492, 5.763], [6.607, 7.051, 4.959], [8.284, 3.863, 1.672], [9.163, 3.162, 10.327], [2.594, 3.449, 3.204], [9.433, 2.743, 3.749], [9.147, 8.08, 4.206], [0.481, 0.96, 8.508], [0.204, 3.01, 6.339], [5.199, 6.339, 10.488], [4.023, 6.995, 4.183], [9.969, 7.953, 8.942], [10.516, 9.097, 1.46], [4.623, 9.396, 6.966], [3.233, 5.686, 8.357], [10.414, 5.801, 3.954], [0.363, 4.33, 1.759], [1.939, 2.973, 8.344], [9.472, 0.935, 1.039], [4.053, 0.406, 10.254], [5.67, 4.108, 2.407], [3.498, 2.937, 10.567], [5.368, 10.16, 1.22]], "Y": [[5.462, 2.195, 1.053], [9.211, 10.574, 8.116], [7.141, 5.502, 0.87], [0.51, 3.87, 3.992]]}}, "run_times": ["melt and quench on the learned potential PET-MAD-S 1.6 (with VASP's single points, to correct its pressure), 6 runs (99 to 101 atoms): 8,543 to 13,117 s each on 4 vCPUs (AMD EPYC).", "r²SCAN+rVV10 relaxation in VASP, 6 runs (99 to 101 atoms): 1,050 to 4,929 s each on 16 vCPUs (AMD EPYC, Intel Xeon).", "r²SCAN response to a field in VASP, 4 runs (99 to 101 atoms): 1,021 to 2,320 s each on 16 vCPUs (AMD EPYC, Intel Xeon).", "r²SCAN+rVV10 force constants in VASP, 4 runs (99 to 101 atoms): 557 to 1,309 s each on 16 vCPUs (AMD EPYC, Intel Xeon).", "r²SCAN+rVV10 elastic constants in VASP, 6 runs (99 to 101 atoms): 871 to 2,194 s each on 16 vCPUs (AMD EPYC, Intel Xeon).", "HSE06 levels in VASP, 4 runs (99 to 101 atoms): 398 to 574 s each on 16 vCPUs (AMD EPYC, Intel Xeon).", "r²SCAN optical spectrum in VASP, 4 runs (99 to 101 atoms): 892 to 1,612 s each on 16 vCPUs (AMD EPYC, Intel Xeon)."]}